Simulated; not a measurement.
{"formula": "FeNiAu", "space_group": "Imm2", "property": "electric field gradients and quadrupole couplings", "method": {"name": "r²SCAN", "program": "our DFT code", "known_error": "These runs use our DFT code's usual PAW data, as the ground state did."}, "notes": ["The gradients are for atoms at rest. Vzz is the tensor's principal value of largest size. A coupling is the size of eQVzz/h, for the isotope's tabulated quadrupole moment Q (Stone, IAEA, INDC(NDS)-0833, 2021).", "Spin–orbit coupling is left out, which can move the gradients at and beside Au. In our tests it moved some heavy elements' by next to nothing, and Bi's in Bi₂Se₃ by over half.", "The gradients are those of the magnetic state, whose order, uneven filling of the orbitals or slight distortion can give a site a gradient or an asymmetry that the structure's symmetry forbids. Where it makes a site's atoms differ, the largest is given. An NQR line leaves out the hyperfine field of that order, which would split it.", "The remaining notes are on the crystal's structure and ground state.", "r²SCAN puts the magnetic metals Cr, Fe and Co too low in energy beside many of their compounds, so one that has been made can seem unstable, most of all where that element is among its competing phases.", "r²SCAN can give a metal moments that are too large, or that the real one lacks, and can choose the wrong order."], "caution": "Some of these results are doubtful; see the notes after them.", "values": {"sites": {"Fe": {"Vzz_1e21_V_per_m2": -1.61, "asymmetry": 0.11}, "Ni": {"Vzz_1e21_V_per_m2": 1.49, "asymmetry": 0.11, "isotope": "61Ni", "quadrupole_coupling_size_MHz": 5.85, "highest_NQR_line_MHz": 2.93}, "Au": {"Vzz_1e21_V_per_m2": -10.9, "asymmetry": 0.69, "Vzz_axis": "along c (along its bonds to Fe and Ni)", "isotope": "197Au", "quadrupole_coupling_size_MHz": 144, "highest_NQR_line_MHz": 77.8}}}, "structure": {"cell": {"a": 2.922, "b": 3.246, "c": 8.534}, "sites": [["Fe", "2a", 0, 0, 0], ["Ni", "2a", 0, 0, 0.3688], ["Au", "2a", 0, 0, 0.6849]], "relaxed_in": "r²SCAN", "starting_structure": "a calculated one from the Alexandria database"}, "ground_state": {"method": "r²SCAN", "program": "our DFT code", "energy_above_hull_meV_per_atom": 84, "magnetic_order": "ferromagnetic"}, "notes_on_the_results": {"notes": ["By Löwdin's projections in our DFT code, Au's d orbitals hold 9.68 electrons, and dxy + dx²−y² − (dxz + dyz)/2 − dz² is +0.04, with z along the axis of Vzz. These counts move charge from anions to cations, so they compare only between sites with like neighbours, and to about 0.03 electron. A positive imbalance makes Vzz more positive, but uneven p orbitals, which aren't counted, often outweigh it.", "The gradient at Au is less sure than the known error says. Those of linear gold(I) were 11 to 38% too small, and those of square-planar gold(III) up to 1.9 mm/s off, most of all where the measured one is near zero.", "The gradient at Ni is less sure than the known error says. In our repeats of gradients over 0.3 × 10²¹ V/m² that passed our other checks, our DFT code's and VASP's sizes differed by over a quarter at 17 of 48 sites of Ni, against 4% of the sites of most other elements.", "At Fe and Ni, a coarser mesh of k-points may change the gradient by up to a quarter, or by 0.04 × 10²¹ V/m² where it is small."]}, "run_times": {"this_property": ["Our DFT code, r²SCAN single point with electric field gradients (3 atoms, 26,244 k-points, spin-polarised): 71 s on 16 vCPUs (AMD EPYC).", "Our DFT code, r²SCAN single point with electric field gradients on a coarser k-mesh as a check (3 atoms, 10,800 k-points, spin-polarised): 1.7 min on 16 vCPUs (Intel Xeon).", "Our DFT code, r²SCAN single point (3 atoms, 5,400 k-points, spin-polarised): 44 s on 16 vCPUs (AMD EPYC).", "Together these used 58 vCPU-minutes."]}}